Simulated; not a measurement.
{"formula": "Zn2TeSe", "space_group": "P-4m2", "property": "lattice thermal conductivity", "of": {"temperature_K": 600}, "method": {"name": "the phonons' Boltzmann equation with three-phonon, four-phonon and isotope scattering, and wave-like tunnelling between branches, on forces from r²SCAN+rVV10", "program": "The DFT code, phono3py 4.13 and FourPhonon 1.3, with our own scripts for the force constants", "known_error": "In our test of r²SCAN near 300 K on 44 crystals that are bonded in three dimensions, it lay typically 13% above single crystals' measured values and 50% above polycrystals', and one in ten was off by a factor of 2."}, "notes": ["The conductivity is the ordered model's. Scattering by disorder is left out, so the disordered alloy's may be several times lower, above all where it mixes unlike masses.", "The conductivity is a mean over directions, for the perfect lattice as it is at 0 K, whether or not that survives to this temperature.", "The force constants were fitted to the forces in 128 randomly displaced supercells, with Born charges found by perturbation theory with r²SCAN.", "The strongest bonds set the cubic forces' share, which says little of a loosely held atom.", "The carriers' medians are weighted by the heat that each mode carries, and that of the free path needn't be the product of the other two. These medians follow whichever modes still carry the heat, so more scattering can raise them.", "Branches are counted from the lowest at each wavevector.", "The phonons' mesh has 3,757 wavevectors, and a listed mode's share of the heat is that of all its equivalent wavevectors together. The modes nearest Γ also stand for the longer waves that the mesh misses, so their shares, and those of the lowest frequencies, depend on the mesh. The four-phonon rates are sampled at random, so the lifetime and share of a mode that is scattered mostly that way can be far off.", "Tunnelling between branches is in the conductivity, and is left out of the shares of the heat and of the medians. Tunnelling isn't calculated again for any figure in grains, with one isotope or without four-phonon scattering.", "The grains' walls are taken to scatter every phonon.", "Wavevectors q are in the reciprocal axes of the conventional cell.", "The values leave out spin–orbit coupling.", "The remaining notes are on the crystal's structure and ground state.", "The gap in r²SCAN+rVV10 is typically 20 to 30% too narrow, by our tests.", "With spin–orbit coupling a gap in r²SCAN+rVV10 is usually too narrow, so it needn't be nearer the real one than the gap without."], "caution": "The crystal's structure or ground state is in some doubt; see the notes after the results.", "values": {"conductivity_W_per_m_K": 5.6, "conductivity_by_axis_W_per_m_K": {"a": 5.8, "b": 5.8, "c": 5.3}, "isotopically_pure_conductivity_W_per_m_K": 5.7, "conductivity_in_100_nm_grains_W_per_m_K": 3.3, "lattice_thermal_diffusivity_mm2_per_s": 3.5, "isochoric_heat_capacity_MJ_per_m3_K": 1.62, "heat_carriers": {"median_free_path_nm": 70, "median_speed_km_per_s": 2.1, "median_lifetime_ps": 30, "percent_of_heat_capacity_that_carries_half_the_heat": 1.2}, "frequency_below_which_heat_is_carried_cm-1": {"50%": 39, "90%": 90}, "percent_of_heat_by_frequency_cm-1": {"0 to 20": 15, "20 to 40": 38, "40 to 60": 23, "60 to 80": 12, "80 to 100": 5, "100 to 120": 3, "over 120": 4}, "percent_of_heat_by_branch": {"1": 30, "2": 27, "3": 23, "4": 6, "5": 11, "6": 2, "7 to 12": 1}, "modes_that_carry_the_most_heat": [{"branch": 3, "at": "q = (1/17, 0, 0)", "equivalent_wavevectors": 4, "frequency_cm-1": 20, "speed_km_per_s": 4.2, "lifetime_ps": 100, "percent_of_heat": 2.8}, {"branch": 3, "at": "q = (1/17, 0, 1/13)", "equivalent_wavevectors": 8, "frequency_cm-1": 29, "speed_km_per_s": 4.4, "lifetime_ps": 56, "percent_of_heat": 2.7}, {"branch": 3, "at": "q = (1/17, 1/17, 1/13)", "equivalent_wavevectors": 8, "frequency_cm-1": 33, "speed_km_per_s": 4.0, "lifetime_ps": 60, "percent_of_heat": 2.2}, {"branch": 2, "at": "q = (1/17, 0, 1/13)", "equivalent_wavevectors": 8, "frequency_cm-1": 13, "speed_km_per_s": 2.1, "lifetime_ps": 170, "percent_of_heat": 1.9}, {"branch": 1, "at": "q = (1/17, 0, 0)", "equivalent_wavevectors": 4, "frequency_cm-1": 8, "speed_km_per_s": 1.7, "lifetime_ps": 380, "percent_of_heat": 1.7}, {"branch": 3, "at": "q = (0, 0, 1/13)", "equivalent_wavevectors": 2, "frequency_cm-1": 17, "speed_km_per_s": 3.8, "lifetime_ps": 160, "percent_of_heat": 1.5}, {"branch": 3, "at": "q = (1/17, 1/17, 0)", "equivalent_wavevectors": 4, "frequency_cm-1": 26, "speed_km_per_s": 3.8, "lifetime_ps": 81, "percent_of_heat": 1.5}, {"branch": 2, "at": "q = (1/17, 0, 0)", "equivalent_wavevectors": 4, "frequency_cm-1": 13, "speed_km_per_s": 2.6, "lifetime_ps": 130, "percent_of_heat": 1.4}], "heat_capacity_weighted_anharmonic_linewidth_percent_of_frequency": 3.0, "that_linewidth_without_four_phonon_scattering_percent": 1.5, "cubic_forces_at_classical_thermal_displacements_percent_of_harmonic": 30, "four_phonon_percent_of_heat_carrying_phonons_scattering": 28, "tunnelling_percent_of_conductivity": 2}, "structure": {"cell": {"a": 4.152, "c": 5.847}, "sites": [["Zn", "2g", 0, 0.5, 0.2686], ["Te", "1a", 0, 0, 0], ["Se", "1c", 0.5, 0.5, 0.5]], "relaxed_in": "r²SCAN+rVV10", "starting_structure": "an ordered model of a disordered alloy, made by putting other elements into a structure from the Materials Project or the Crystallography Open Database and relaxing it with the learned potential PET-OMat"}, "ground_state": {"method": "r²SCAN+rVV10", "program": "dft", "energy_above_hull_meV_per_atom": 25, "magnetic_order": "none"}, "notes_on_the_results": {"notes": ["The conductivity would be 47% higher without four-phonon scattering, and 2% lower in the relaxation-time approximation.", "Our own correction for the longest sound waves, which phono3py's mesh samples poorly, gives 9% of the conductivity.", "A separate calculation of its harmonic spectrum, by frozen waves, found no imaginary mode at its own wavevectors.", "The remaining notes are on the crystal's structure and ground state.", "Another structure of this formula, one from Alexandria in space group I-42d, lies 11 meV per atom below the crystal."]}, "run_times": {"this_property": ["Drawing of randomly displaced supercells: 1 s on 4 vCPUs (AMD EPYC).", "r²SCAN+rVV10 single point, 97 runs: from 7 s (16 atoms, 12 k-points) to 1.9 min (32 atoms, 24 k-points) on 4 vCPUs, summing to 34 min.", "r²SCAN+rVV10 single point, 35 runs: from 6 s to 29 s (both of those: 32 atoms, 2×2×2 k-mesh) on 16 vCPUs, summing to 6.8 min.", "r²SCAN DFPT permittivity and Born charges with their ground state (4 atoms, 216 k-points, 1,000-point k-mesh for the density and further k-points of its own for the field's response): 64 s on 4 vCPUs (AMD EPYC).", "phono3py and FourPhonon, phonon Boltzmann transport with three-phonon scattering and randomly sampled four-phonon processes, after a fit of force constants to given forces (4 atoms, 3,757 three-phonon q-points): 2.2 min on 16 vCPUs (Intel Xeon).", "Together these used 4.7 vCPU-hours."]}}